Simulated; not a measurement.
{"formula": "Y2O3", "space_group": "P-3m1", "property": "point defect", "of": {"defect": "O vacancy", "site": ["O", "1a", 0, 0, 0]}, "method": {"name": "r²SCAN supercell at one k-point, searched from several starting structures in PBEsol, corrected for its size, and set against HSE06's band edges", "program": "VASP 6.6.1, with our DFT code for the band edges and the permittivity, and pydefect 0.10.1 for the correction", "known_error": "Seven anion vacancies' levels were 0.6 eV from measured ones on average; formation energies were 0.5 eV off for Schottky and Frenkel pairs, nearly all in halides, and a like calculation of neutral oxygen vacancies was 0.8 eV off."}, "notes": ["The remaining notes are on the crystal's structure and ground state.", "The gap in r²SCAN is typically 20 to 30% too narrow, by our tests."], "caution": "Some of these results are doubtful; see the notes after them.", "structure": {"cell": {"a": 3.656, "c": 5.847}, "sites": [["Y", "2d", "1/3", "2/3", 0.2492], ["O", "1a", 0, 0, 0], ["O", "2d", "1/3", "2/3", 0.6467]], "relaxed_in": "r²SCAN", "starting_structure": "a calculated one from the Open Quantum Materials Database"}, "values": {"host_band_gap_eV": 5.75, "stable_charges": [2, 0], "further_charges_may_be_stable": true, "transition_levels": [{"charges": "+2/0", "above_valence_band_eV": 4.27, "below_conduction_band_eV": 1.48}], "formation_energy_with_fermi_level_at_valence_band_top_eV": {"+2": -8.3, "+1": -3.53, "0": 0.24}, "formation_energy_with_fermi_level_in_mid_gap_eV": -2.55, "growth_for_these_energies": {"favours_the_defect": "most", "chemical_potentials_from_elements_at_0_K_eV": {"O": -6.36}, "in_equilibrium_with": ["elemental Y"]}, "opposite_growth": {"chemical_potentials_from_elements_at_0_K_eV": {"O": -1.1}, "in_equilibrium_with": ["O₂ gas at 1000 K and 1 bar"], "adds_to_formation_energy_eV": 5.26}, "capture_of_a_carrier": {"charge_before": 0, "captures": "hole", "zero_phonon_line_eV": 3.77, "relaxation_energy_eV": 0.74, "mean_phonon_energy_meV": 53, "huang_rhys_factor": 13.9, "classical_barrier_to_nonradiative_capture_eV": 3.11, "emission_peak_if_radiative_eV": 3.03, "emission_width_at_300_K_eV": 0.53}}, "ground_state": {"method": "r²SCAN", "program": "our DFT code", "energy_above_hull_meV_per_atom": 55, "magnetic_order": "none"}, "notes_on_the_results": {"notes": ["Charges from +2 to 0 were calculated, in a supercell of 70 atoms whose images lie 9.7 Å apart. There, at one mean-value k-point, away from Γ, VASP relaxed eight defect structures with PBEsol, and then, with r²SCAN, the best at each charge that the defect held. A relaxation stops, often at its first step in the second functional, once it is predicted to gain under 4 meV more in the first or 8 meV in the second, and that gain is counted. One that runs out of steps may have up to 50 meV left. The size correction (after Kumagai and Oba) uses a static permittivity of 18.7 to 19.1 by axis. Of two sites it is on the one that is lowest at a charge of +2, by 0.92 eV in PBEsol. Its other charges were started only there, and on another site its levels may differ.", "Aligned by the mean electrostatic potential, HSE06's valence-band top lies 0.73 eV below r²SCAN's, and its conduction-band bottom 0.32 eV above r²SCAN's, whose gap is 4.69 eV with the supercell's settings. Unless it is said below, a deep level stays put while those edges move, so its depth changes by that edge's shift.", "The level (+2/0) takes more than one electron at once (negative U), and there the charge +1 lies 0.50 eV higher.", "At a charge of +2, one O atom nearby moves 1.0 Å towards the site, and then has 4 Y at 2.18 to 2.37 Å, while 7 other O atoms move 0.5 to 1.0 Å. At a charge of 0, its 6 nearest Y (at first 2.56 Å away) move about 0.05 Å outwards, and its 6 nearest O (at first 2.95 Å away) move by under 0.05 Å on average.", "At a charge of 0 the defect can capture a hole from the valence-band top, which frees 3.77 eV. The atoms then move, by 1.8 amu^½ Å in mass-weighted distance, and give 0.74 eV to phonons, so the emission peaks at 3.03 eV. Of that relaxation, 0.37 eV is the correction for the cell's size, mostly for the ions' polarisation beyond it. The motion and its forces are only those within the cell. By the forces that set off that motion, the phonons' mean energy is 53 meV, and so the Huang–Rhys factor is 14. That makes the band 0.47 eV wide at half its height in the cold, and 0.53 eV at 300 K. The two states' parabolas cross 3.1 eV up, which is the classical barrier to capture without light. Any error in HSE06's gap passes into these energies. This capture is at the level (+1/0), 3.77 eV above the valence-band top and 1.98 eV below the conduction-band bottom. That isn't among the levels above, since the state at a charge of +1 misses being stable by 0.50 eV where it comes nearest. In that state, with one unpaired electron and 70% of the atoms' spin on six Y, its 6 nearest Y (at first 2.56 Å away) move about 0.1 Å outwards, and its 6 nearest O (at first 2.95 Å away) move about 0.1 Å inwards. Stiff modes rule the phonons' mean energy, so the Huang–Rhys factor is a lower bound. The hole is taken from its band's edge, though by this method it first traps itself in this crystal, by 0.33 eV, which would lower the zero-phonon line by as much. In our tests in GaN, this method's emission peaks were 0.15 to 0.9 eV too low.", "No run was made at a negative charge, since the search stops where PBEsol shows no level of the defect's own for more electrons, so such a state isn't ruled out.", "O₂ is taken as no richer than at 1000 K and 1 bar, and all else is at 0 K. With the Fermi level less than 4.15 eV above the valence-band top its energy is below zero, so it would form until it had pushed the Fermi level back.", "Only the nearest neighbours are listed, so longer bonds may be left out. HSE06 often makes so wide a gap too narrow, by a few tenths of an eV or, in the widest, by over 2 eV, so levels may lie further from one edge or both than is given, and one just inside the true gap may be missed. The edges' error also passes into the formation energies of charged states, and of those with a shallow or localised carrier.", "The remaining notes are on the crystal's structure and ground state.", "The crystal lies 55 meV per atom above another structure of this formula, a measured one (COD 1513300) in space group Ia-3."]}, "run_times": {"this_property": ["Our DFT code, r²SCAN single point (5 atoms, 196 k-points): 2 s on 4 vCPUs (AMD EPYC 9R45).", "Our DFT code, HSE06 single point with band energies (5 atoms, 100 k-points, bands at 2 k-points): 12 s on 16 vCPUs (AMD EPYC).", "Our DFT code, r²SCAN single point with band energies (5 atoms, 320 k-points, bands at 4 k-points): 6 s on 4 vCPUs (AMD EPYC).", "Our DFT code, r²SCAN DFPT Γ-point phonons, permittivity and Born charges with their ground state (5 atoms, 196 k-points, further k-points of its own for the field's response): 24 s on 4 vCPUs (Intel Xeon Platinum 8175M).", "pydefect, finite-size charge corrections, 9 runs: 2 to 3 s each on 4 vCPUs, summing to 23 s.", "Its runs, timed or not, include those on the perfect crystal, and any on an element, but not those behind its hull of competing phases."]}}